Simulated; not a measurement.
{"formula": "CsKNpCl6", "space_group": "P-31c", "property": "refractive index and optical absorption", "method": {"name": "r²SCAN+rVV10 by independent particles, moved to HSE06's gap, without excitons, local fields, phonons or spin–orbit coupling", "program": "dft", "known_error": "We have no test on magnets, and in our tests on 54 other crystals with direct gaps over 1.2 eV, it missed the refractive index measured below the gap by 3% on average."}, "notes": ["In a magnet one shift for all transitions is crude, and those within an ion's own shell, which colour many such crystals, are missing. With Np, spin–orbit coupling could lower the edge by anything from almost nothing to about 1.2 eV, and no value from this spectrum is corrected for that. If p, d or f levels of Np form a band edge, spin–orbit coupling mixes them, which can brighten a weak or forbidden transition, though not one that parity forbids. r²SCAN+rVV10 misplaces the f levels of Np, so the transitions from or to them are unreliable.", "Spin–orbit coupling, which is left out, splits a partly filled f shell, and may change the gap and this spectrum markedly.", "The onsets share the error of HSE06's gap. We have no test on such magnets, and in our tests on four magnetic dioxides of actinides HSE06 missed the measured gap by 0.3 eV on average.", "The remaining notes are on the crystal's structure and ground state.", "A partly filled 5f shell has several states in r²SCAN, and a calculation can end in one that is up to 0.1 eV per atom above the lowest, with another gap and another ranking of the magnetic orders.", "The ground state's moments on neptunium are the spins alone, without the orbital moments that spin–orbit coupling brings. The real moments on neptunium, and their order, may be quite different, or they may vanish.", "r²SCAN puts the filled 5f levels of neptunium too high and the empty ones too low, so the real gap may be much wider than r²SCAN's, as it was by 1.5 to 2 eV in our tests of three dioxides.", "With spin–orbit coupling a gap in r²SCAN+rVV10 is usually too narrow, so it needn't be nearer the real one than the gap without.", "r²SCAN+rVV10 can choose the wrong magnetic order, or give one to a crystal that really has none."], "caution": "The crystal's structure or ground state is in some doubt; see the notes after the results.", "structure": {"cell": {"a": 8.159, "c": 10.589}, "sites": [["Cs", "2c", "1/3", "2/3", 0.25], ["K", "2b", 0, 0, 0], ["Np", "2d", "2/3", "1/3", 0.25], ["Cl", "12i", 0.0808, 0.3937, 0.6101]], "relaxed_in": "r²SCAN+rVV10", "starting_structure": "a calculated one from the Alexandria database"}, "values": {"refractive_index_at_long_wavelengths": 1.66, "electronic_permittivity": 2.75, "refractive_index_at_589_nm": 1.68, "refractive_index_at_589_nm_by_polarisation": {"across c": 1.69, "along c": 1.67}, "birefringence_at_long_wavelengths": 0.015, "birefringence_at_589_nm": 0.016, "abbe_number": 35, "onset_of_direct_absorption_at_1_per_μm_eV": 3.63, "onset_above_band_gap_eV": 0.06, "onset_of_direct_absorption_at_10_per_μm_eV": 5.0, "direct_absorption_at_589_nm_per_μm": 0, "efficiency_of_an_ideal_solar_cell_0.5_μm_thick_by_direct_absorption_percent": 0.5}, "ground_state": {"method": "r²SCAN+rVV10", "program": "dft", "energy_above_hull_meV_per_atom": 57, "magnetic_order": "ferromagnetic", "kind_of_order_is_decided_in_this_method": false}, "notes_on_the_results": {"notes": ["Every transition is moved up by 1.75 eV, which makes the least direct gap 3.59 eV, as in HSE06. That is also its band gap, to within 0.02 eV.", "The transition across r²SCAN+rVV10's least direct gap, at Γ, is forbidden or nearly so: its Kane energy 2|p|²/m is under 0.01 eV. The first transition at that point whose mean Kane energy is 1 eV or more lies 2.94 eV higher.", "Up to 11 eV, the mean ε₂, smoothed by 0.1 eV, has 5 peaks, of which the lowest in energy and the most prominent are 0.58 at 5.0 eV, 3.5 at 6.8 eV, 1.5 at 7.8 eV and 3.0 at 8.8 eV.", "The remaining notes are on the crystal's structure and ground state.", "The magnetic order is undecided, since the lowest states are too close to rank with confidence. The spins lie 7.1 Å or more apart and hardly couple, so they would be paramagnetic at all but the lowest temperatures.", "The gap depends on the order: in r²SCAN+rVV10 and on the same k-points, another state, with opposed spins and no net moment, has a gap that is 0.08 eV wider."]}, "run_times": {"this_property": ["HSE06 single point with band energies (18 atoms, 18 k-points, bands at 4 k-points, spin-polarised): 5.8 min on 16 vCPUs (Intel Xeon).", "HSE06 single point with band energies (18 atoms, 18 k-points, bands at 4 k-points, spin-polarised): 3.5 min on 32 vCPUs (Intel Xeon).", "PBEsol+U single point, 7 runs (18 atoms, 2×2×2 k-mesh, spin-polarised): 22 s to 5.4 min each on 4 vCPUs (Intel Xeon), summing to 20 min.", "PBEsol+U search for the lowest filling of the orbitals (18 atoms, 2×2×2 k-mesh, spin-polarised, light settings): 12 min on 4 vCPUs (Intel Xeon).", "r²SCAN+rVV10 single point with independent-particle optics, 2 runs (18 atoms, 81 k-points, spin-polarised): 2.6 min (1 k-point for the optics, 60 empty bands) and 14 min (129 empty bands, k·p interpolation between the k-points) on 16 vCPUs (Intel Xeon).", "Together these used 10 vCPU-hours."]}}